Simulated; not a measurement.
{"formula": "PtO2", "space_group": "Pnnm", "property": "point defect", "of": {"defect": "N on O's site"}, "method": {"name": "HSE06 supercell at one k-point, with the atoms held where r²SCAN left them after a search in PBEsol, and corrected for its size", "program": "VASP 6.6.1, with our DFT code for the band gap and the permittivities, and pydefect 0.10.1 for the correction", "known_error": "Only two deep acceptors' levels were checked, which were 0.06 and 0.13 eV deeper than measured."}, "notes": ["Charges from +1 to −1 were calculated, in a supercell of 78 atoms whose images lie 9.6 Å apart. There, at one mean-value k-point, away from Γ, VASP relaxed seven defect structures with PBEsol, and then, with r²SCAN, the best at each charge that the defect held. A relaxation stops, often at its first step in the second functional, once it is predicted to gain under 4 meV more in the first or 8 meV in the second, and that gain is counted. One that runs out of steps may have up to 50 meV left. The size correction (after Kumagai and Oba) uses a static permittivity of 14.7 to 15.2 by axis.", "VASP then ran HSE06 on three of the defect's structures and on the perfect cell, with the atoms held. Those are the states that were stable in r²SCAN or might become so, and the hybrid hasn't tested any other charge. The valence-band top is the perfect cell's highest level, moved by r²SCAN's step from its k-point to the true top, and the gap of 2.0 eV is HSE06's by our DFT code. These values leave out spin–orbit coupling, which hardly changes the ground state's gap.", "Only the nearest neighbours are listed, so longer bonds may be left out.", "The remaining notes are on the crystal's structure and ground state.", "The measured crystal that matches it was made under high pressure, and may be only metastable at normal pressure."], "caution": "Some of these results are doubtful; see the notes after them.", "structure": {"cell": {"a": 4.53, "b": 4.51, "c": 3.147}, "sites": [["Pt", "2a", 0, 0, 0], ["O", "4g", 0.2621, 0.3578, 0]], "relaxed_in": "r²SCAN", "starting_structure": "a measured one from the Crystallography Open Database"}, "values": {"host_band_gap_eV": 2.04, "stable_charges": [1, 0, -1], "transition_levels": [{"charges": "+1/0", "above_valence_band_eV": 0.1, "below_conduction_band_eV": 1.94}, {"charges": "0/-1", "above_valence_band_eV": 2.04, "below_conduction_band_eV": 0.0}]}, "ground_state": {"method": "r²SCAN", "program": "our DFT code", "energy_above_hull_meV_per_atom": 0, "magnetic_order": "none"}, "notes_on_the_results": {"notes": ["As the Fermi level rises through the gap, the defect's charge goes from +1 to 0, then −1. (+1/0) lies 0.10 eV above the valence-band top and 1.94 eV below the conduction-band bottom. (0/−1) lies 2.04 eV above the valence-band top and 0.00 eV below the conduction-band bottom.", "Counting from the valence-band top, the study from r²SCAN's energies, in the same gap, has (+1/0) at 0.77 eV; (0/−1) at 1.94 eV.", "At a charge of −1, it has 3 Pt at 1.98 Å, where O had 3 Pt at 2.01 Å. At a charge of 0, with one unpaired electron and 73% of the atoms' spin on one N, it has 3 Pt at 1.94 to 1.97 Å, where O had 3 Pt at 2.01 Å. At a charge of +1, it has 3 Pt at 1.92 to 1.95 Å, where O had 3 Pt at 2.01 Å.", "Not every starting structure settled in the search for a distortion that traps a hole at a charge of −1, so a lower state at a charge of 0 may have been missed.", "The level (+1/0) lies so near the valence-band top that the charge +1 may not be stable. The level (0/−1) lies so near the conduction-band bottom that the charge −1 may not be stable.", "The remaining notes are on the crystal's structure and ground state.", "In our tests on compounds of Rh, Ir, Pd, Pt or Au with oxygen or a halogen, so narrow a gap in r²SCAN was typically 45 to 65% narrower than HSE06's, which may itself be too wide."]}, "run_times": {"this_property": ["Our DFT code, r²SCAN single point (6 atoms, 175 k-points): 6 s on 4 vCPUs (AMD EPYC).", "Our DFT code, HSE06 single point with band energies (6 atoms, 250 k-points, bands at 10 k-points): 53 s on 16 vCPUs (AMD EPYC).", "Our DFT code, r²SCAN single point with band energies (6 atoms, 441 k-points, bands at 4 k-points): 6 s on 4 vCPUs (AMD EPYC).", "Our DFT code, r²SCAN DFPT Γ-point phonons, permittivity and Born charges with their ground state (6 atoms, 350 k-points, further k-points of its own for the field's response): 16 s on 16 vCPUs (AMD EPYC).", "pydefect, finite-size charge corrections, 8 runs: 2 to 3 s each on 4 vCPUs, summing to 21 s.", "Its runs, timed or not, include those on the perfect crystal, and the semilocal search for the defect's structures."]}}